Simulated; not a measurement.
{"formula": "InPO4", "space_group": "Cmcm", "property": "self-trapping of a carrier as a small polaron", "of": {"carrier": "electron"}, "method": {"name": "r²SCAN supercell at one k-point, searched from several distortions in PBEsol, with the carrier's self-interaction avoided by taking its energy from an orbital of the distorted, neutral cell and its forces from a run with a twentieth of it, and corrected for the cell's size", "program": "VASP 6.6.1, with our DFT code for the permittivities, and pydefect 0.10.1 for the correction", "known_error": "In 34 cases in oxides and halides, of which only three were free holes, it agreed with measurement on whether a carrier traps itself."}, "notes": ["The supercell has 96 atoms, and its images lie 10.7 Å apart. In that cell, at one mean-value k-point, away from Γ, VASP relaxed two starting distortions with PBEsol, and then with r²SCAN the lowest that stayed localised. In r²SCAN, at that k-point, the undistorted cell's lowest empty orbital is 55% on In, 39% on O and 6% on P, counting only what lies within spheres about the atoms, which would miss much of it if it is s-like. The electron's level is the energy of the lowest empty orbital of the distorted, neutral cell.", "A starting distortion around a single atom was calculated for In, and for no other element.", "The remaining notes are on the crystal's structure and ground state.", "The gap in r²SCAN is typically 20 to 30% too narrow, by our tests."], "structure": {"cell": {"a": 5.334, "b": 8.029, "c": 6.813}, "sites": [["In", "4a", 0, 0, 0], ["P", "4c", 0, 0.3528, 0.25], ["O", "8f", 0, 0.2537, 0.0609], ["O", "8g", 0.239, 0.4666, 0.25]], "relaxed_in": "r²SCAN", "starting_structure": "a measured one from the Crystallography Open Database"}, "values": {"trapping_energy_eV": 0.0}, "ground_state": {"method": "r²SCAN", "program": "our DFT code", "energy_above_hull_meV_per_atom": 0, "magnetic_order": "none"}, "notes_on_the_results": {"notes": ["A localised electron is only metastable, and costs 0.34 eV more than a free one at the conduction-band bottom. So the trapping energy is given as 0. Its level lies 1.11 eV below that edge, and the distortion costs 1.45 eV.", "51% of its orbital is on one In, with 13% in all on two O nearby. The In's 6 bonds to O, of 2.08 to 2.22 Å, lengthen by 0.16 Å.", "These energies already include pydefect's correction for the cell's small size, mostly for the ions' polarisation beyond it. It lowers the electron's energy by 0.41 eV and deepens its level by 0.79 eV, but those parts depend on the supercell, and only the totals belong to the crystal. The correction uses a high-frequency permittivity of 3.0 to 3.1 by axis, and a static permittivity of 6.1 to 11.8 by axis."]}, "run_times": {"this_property": ["Our DFT code, r²SCAN single point (12 atoms, 60 k-points): 4 s on 4 vCPUs (AMD EPYC).", "Our DFT code, r²SCAN DFPT Γ-point phonons, permittivity and Born charges with their ground state (12 atoms, 60 k-points, further k-points of its own for the field's response): 15 s on 16 vCPUs (AMD EPYC).", "pydefect, finite-size charge corrections, 3 runs: 3 to 6 s each on 4 vCPUs (AMD EPYC), summing to 13 s."]}}